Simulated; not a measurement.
{"material": "WN on CdTe(001)", "family": "metallic compounds on III–V and II–VI semiconductors", "design": {"semiconductor": "CdTe", "face": "(001)", "contact": "WN"}, "name": "WN on CdTe(001)", "semiconductor": "CdTe", "semiconductor_face": "(001)", "contact": "WN", "contact_structure": "WC type", "contact_space_group": "P-6m2", "spin": "none, so any magnetic order is left out", "terminating_element": null, "segregated_element": null, "method": "Periodic cells of alternating semiconductor and contact, each with two interfaces and its own orientation of the contact, which takes the strain. The learned potential PET-MAD chose each cell's endings and arrangement. Our DFT code then relaxed all but the semiconductor's middle in r²SCAN (PAW, 480 eV). A barrier joins r²SCAN's Fermi level to the bulk's HSE06 band edges through the electrostatic potential in that middle, with spin–orbit coupling in the valence edge. It and the interface energy are means of the cell's two interfaces. The interface energy is against the bulk semiconductor and the strained contact, whose strain energy is the learned potential's, at the chemical potentials given, which are in the middle of any range that is left free, and against the pure element for any added atoms. That with no reservoir has each cell at the potentials that favour it least, of those that the two crystals allow. A relaxation has settled once its forces are under 0.12 eV/Å and the next step promises under 0.03 eV, or once they are under 0.35 eV/Å and two steps have gained under 0.03 eV.", "check_against_measurements": {"summary": "This method failed its comparison with measurements on such contacts. Against 47 published barriers of cleanly laid contacts on III–V crystals, nearly all pure metals and two on an antimony-covered face, it was 0.30 eV off (root mean square), and 0.19 eV too low on average. The difference between two contacts on one crystal was 0.22 eV off, which is worse than the 0.17 eV of predicting none, though the difference between two semiconductors under one metal did beat that. These compounds, the ordered alloys and interface energies are unchecked. So these values are this method's, and aren't known to be a real contact's.", "properties": {}}, "notes": ["every interface is clean and at 0 K; the search lets the outer 3 to 4 Å of each crystal mix, which for a reactive metal can take up most or all of the contact, as that may be only 11 Å thick", "the search is short and can miss the lowest arrangement, and the barriers have no image lowering or band bending", "the k-mesh is shifted to leave out the zone's centre, so states at a band's very edge aren't sampled; a negative barrier means that the Fermi level lies in the band, and its size is rough", "VASP supplied the band edges' small steps from the k-mesh to the true extrema, and the spin–orbit shift", "the comparison with measurements above has no II–VI crystal; in a separate one, electron barriers on ZnS, ZnTe and CdTe were nearly 0.4 eV too low"], "caution": "Some of these results are doubtful; see the notes after them.", "electron_barrier_eV": 0.27, "hole_barrier_eV": 0.97, "hse06_band_gap_eV": 1.24, "interface_energy_J_per_m2": 0.54, "interface_energy_with_no_reservoir_J_per_m2": 0.62, "values_are": "means over the cells", "cells_without_a_result": 0, "barrier_standard_error_eV": 0.2, "barrier_standard_error_is": "from the difference between a cell's two interfaces", "chemical_potentials_against_the_elements_eV": {"Cd": -0.57, "Te": -0.57, "W": -0.16, "N": -0.16}, "cells": [{"contact_face": "(10-10)", "contact_strains_percent": [2.9, 1.4], "area_angstrom2": 43.0, "formula": "Cd16N30Te16W27", "electron_barrier_eV": 0.19, "hole_barrier_eV": 1.05, "interface_energy_J_per_m2": 0.48, "rough_electron_barriers_at_the_semiconductors_upper_and_lower_faces_from_the_field_in_its_middle_eV": [0.53, -0.14], "k_mesh": [4, 4, 1], "largest_force_eV_per_angstrom": 0.09, "relaxation_settled": true, "thickest_mixed_layer_angstrom": 0.0, "contact_atoms": 57, "contact_atoms_over_3.6_angstrom_from_the_semiconductors": 43, "structure_from_the_learned_potential": {"lattice_angstrom": [[4.639, 4.639, 0.0], [-4.639, 4.639, 0.0], [2.122, 1.341, 41.13]], "species": ["W", "W", "W", "W", "W", "N", "N", "N", "N", "N", "W", "W", "W", "W", "W", "N", "N", "N", "N", "N", "Cd", "Cd", "Te", "Te", "Cd", "Cd", "Te", "Te", "Cd", "Cd", "Te", "Te", "Cd", "Cd", "Te", "Te", "Cd", "Cd", "Te", "Te", "Cd", "Cd", "Te", "Te", "Cd", "Cd", "Te", "Te", "Cd", "Cd", "Te", "Te", "W", "W", "N", "N", "N", "N", "N", "W", "W", "W", "W", "W", "N", "N", "N", "N", "N", "W", "W", "W", "W", "W", "N", "N", "N", "N", "N", "W", "W", "W", "W", "W", "N", "N", "N", "N", "N"], "cartesian_positions_angstrom": [[0.318, 1.61, -18.196], [2.158, 7.184, -18.187], [-0.633, 8.11, -18.173], [-1.539, 5.319, -18.166], [1.234, 4.4, -18.152], [-3.409, 4.391, -17.467], [3.098, 5.354, -17.459], [2.16, 2.532, -17.444], [-0.621, 3.46, -17.444], [0.304, 6.266, -17.442], [-2.963, 5.771, -15.808], [2.637, 3.946, -15.81], [0.754, 7.66, -15.803], [-1.065, 2.066, -15.795], [-0.156, 4.854, -15.786], [-2.014, 3.917, -15.115], [4.481, 4.852, -15.112], [1.68, 5.813, -15.105], [-1.101, 6.715, -15.081], [0.798, 3.004, -15.076], [-2.12, 2.357, -13.078], [2.25, 2.334, -13.069], [2.351, 4.648, -11.496], [-2.318, 4.66, -11.466], [0.03, 4.653, -9.816], [4.64, 4.628, -9.778], [0.012, 2.331, -8.213], [0.019, 6.952, -8.193], [-2.295, 2.32, -6.532], [2.33, 2.318, -6.536], [-2.32, 4.639, -4.92], [2.32, 4.639, -4.92], [4.639, 4.639, -3.28], [0.0, 4.639, -3.28], [0.0, 2.32, -1.64], [0.0, 6.959, -1.64], [2.32, 6.959, 0.0], [2.32, 2.32, 0.0], [-2.32, 4.639, 1.64], [2.32, 4.639, 1.64], [4.639, 4.639, 3.28], [0.0, 4.639, 3.28], [0.0, 2.32, 4.92], [0.0, 6.959, 4.92], [2.326, 6.894, 6.537], [2.318, 2.392, 6.575], [-2.316, 4.619, 8.101], [2.264, 4.669, 8.284], [0.059, 9.15, 9.754], [-0.152, 4.725, 9.89], [0.354, 2.29, 11.395], [-0.024, 6.996, 11.509], [2.51, 2.903, 13.409], [3.338, 5.843, 13.468], [1.673, 4.758, 14.133], [-0.485, 8.613, 14.18], [-2.186, 2.764, 14.197], [-1.278, 5.914, 14.202], [0.626, 2.027, 14.244], [0.114, 5.32, 15.52], [1.068, 8.02, 15.562], [-0.76, 2.547, 15.66], [-2.67, 6.158, 15.676], [2.902, 4.348, 15.74], [-1.724, 4.349, 16.434], [1.922, 6.199, 16.491], [1.046, 3.441, 16.512], [-0.772, 7.141, 16.499], [0.17, 0.601, 16.51], [0.586, 6.664, 18.064], [-3.122, 4.781, 18.083], [3.382, 5.773, 18.079], [2.441, 2.938, 18.094], [-0.33, 3.91, 18.088], [1.51, 4.825, 18.888], [-2.195, 2.962, 18.876], [-0.34, 8.521, 18.889], [-1.264, 5.733, 18.879], [0.59, 2.028, 18.888], [1.04, 8.055, 20.531], [-2.67, 6.195, 20.531], [-0.812, 2.497, 20.53], [2.899, 4.355, 20.544], [0.119, 5.283, 20.527], [1.966, 6.21, 21.261], [-1.727, 4.342, 21.253], [0.12, 0.635, 21.26], [-0.818, 7.133, 21.257], [1.045, 3.422, 21.256]]}, "structure_relaxed_in_r2scan": {"lattice_angstrom": [[4.639, 4.639, 0.0], [-4.639, 4.639, 0.0], [2.163, 1.256, 41.198]], "species": ["W", "W", "W", "W", "W", "N", "N", "N", "N", "N", "W", "W", "W", "W", "W", "N", "N", "N", "N", "N", "Cd", "Cd", "Te", "Te", "Cd", "Cd", "Te", "Te", "Cd", "Cd", "Te", "Te", "Cd", "Cd", "Te", "Te", "Cd", "Cd", "Te", "Te", "Cd", "Cd", "Te", "Te", "Cd", "Cd", "Te", "Te", "Cd", "Cd", "Te", "Te", "W", "W", "N", "N", "N", "N", "N", "W", "W", "W", "W", "W", "N", "N", "N", "N", "N", "W", "W", "W", "W", "W", "N", "N", "N", "N", "N", "W", "W", "W", "W", "W", "N", "N", "N", "N", "N"], "cartesian_positions_angstrom": [[0.291, 1.72, -18.264], [2.164, 7.316, -18.262], [-0.73, 8.245, -18.108], [-1.58, 5.414, -18.276], [1.312, 4.484, -18.094], [-3.454, 4.426, -17.513], [3.148, 5.629, -17.455], [2.064, 2.452, -17.466], [-0.603, 3.677, -17.498], [0.283, 6.368, -17.445], [-3.004, 5.851, -15.803], [2.622, 4.064, -15.873], [0.78, 7.766, -15.833], [-1.039, 2.23, -15.77], [-0.204, 4.977, -15.815], [-2.023, 4.051, -15.104], [4.442, 4.982, -15.089], [1.675, 5.957, -15.088], [-1.143, 6.806, -15.071], [0.811, 3.091, -15.04], [-1.949, 2.084, -13.049], [2.239, 2.194, -13.082], [2.333, 4.454, -11.422], [-2.322, 4.475, -11.498], [-0.039, 4.571, -9.817], [4.676, 4.521, -9.795], [0.007, 2.238, -8.208], [0.014, 6.866, -8.165], [-2.294, 2.316, -6.54], [2.314, 2.32, -6.546], [-2.32, 4.639, -4.92], [2.32, 4.639, -4.92], [4.639, 4.639, -3.28], [0.0, 4.639, -3.28], [0.0, 2.32, -1.64], [0.0, 6.959, -1.64], [2.32, 6.959, 0.0], [2.32, 2.32, 0.0], [-2.32, 4.639, 1.64], [2.32, 4.639, 1.64], [4.639, 4.639, 3.28], [0.0, 4.639, 3.28], [0.0, 2.32, 4.92], [0.0, 6.959, 4.92], [2.328, 6.871, 6.546], [2.316, 2.368, 6.587], [-2.326, 4.594, 8.093], [2.231, 4.646, 8.276], [0.022, 9.08, 9.734], [-0.194, 4.709, 9.928], [0.393, 2.229, 11.351], [0.028, 6.969, 11.544], [2.513, 2.891, 13.403], [3.373, 5.887, 13.47], [1.728, 4.746, 14.133], [-0.511, 8.613, 14.164], [-2.169, 2.785, 14.188], [-1.328, 5.934, 14.21], [0.604, 2.031, 14.225], [0.124, 5.343, 15.596], [1.058, 8.037, 15.581], [-0.754, 2.59, 15.664], [-2.707, 6.162, 15.662], [2.908, 4.36, 15.72], [-1.748, 4.365, 16.433], [1.94, 6.229, 16.489], [1.053, 3.456, 16.508], [-0.765, 7.163, 16.492], [0.116, 0.644, 16.499], [0.585, 6.703, 18.049], [-3.129, 4.803, 18.059], [3.368, 5.782, 18.09], [2.429, 2.949, 18.112], [-0.339, 3.95, 18.053], [1.476, 4.853, 18.882], [-2.191, 2.985, 18.891], [-0.29, 8.552, 18.916], [-1.264, 5.765, 18.872], [0.598, 2.033, 18.904], [1.071, 8.098, 20.581], [-2.654, 6.195, 20.576], [-0.789, 2.48, 20.604], [2.938, 4.421, 20.593], [0.131, 5.299, 20.518], [1.871, 6.268, 21.243], [-1.604, 4.321, 21.249], [0.143, 0.66, 21.33], [-0.82, 7.151, 21.232], [1.108, 3.444, 21.243]]}}, {"contact_face": "(10-10)", "contact_strains_percent": [2.9, 1.4], "area_angstrom2": 43.0, "formula": "Cd16N31Te16W28", "electron_barrier_eV": 0.35, "hole_barrier_eV": 0.9, "interface_energy_J_per_m2": 0.59, "rough_electron_barriers_at_the_semiconductors_upper_and_lower_faces_from_the_field_in_its_middle_eV": [0.57, 0.12], "k_mesh": [4, 4, 1], "largest_force_eV_per_angstrom": 0.125, "relaxation_settled": true, "thickest_mixed_layer_angstrom": 0.0, "contact_atoms": 59, "contact_atoms_over_3.6_angstrom_from_the_semiconductors": 44, "structure_from_the_learned_potential": {"lattice_angstrom": [[4.639, 4.639, 0.0], [-4.639, 4.639, 0.0], [-0.883, -0.785, 41.354]], "species": ["W", "W", "W", "W", "W", "N", "N", "N", "N", "N", "W", "W", "W", "W", "N", "N", "N", "N", "N", "W", "N", "Cd", "Cd", "Te", "Te", "Cd", "Cd", "Te", "Te", "Cd", "Cd", "Te", "Te", "Cd", "Cd", "Te", "Te", "Cd", "Cd", "Te", "Te", "Cd", "Cd", "Te", "Te", "Cd", "Cd", "Te", "Te", "Cd", "Te", "Cd", "Te", "W", "W", "W", "N", "N", "N", "N", "N", "W", "W", "W", "W", "W", "N", "N", "N", "N", "N", "W", "W", "W", "W", "W", "N", "N", "N", "N", "N", "W", "W", "W", "W", "W", "N", "N", "N", "N", "N"], "cartesian_positions_angstrom": [[-0.485, 1.681, -18.49], [-2.371, 5.393, -18.494], [0.382, 4.466, -18.485], [3.172, 3.559, -18.485], [1.351, 7.234, -18.488], [-4.195, 4.563, -17.75], [-0.552, 6.231, -17.742], [1.366, 2.663, -17.732], [-1.473, 3.494, -17.728], [2.267, 5.4, -17.722], [0.848, 1.196, -16.082], [1.766, 4.006, -16.075], [-0.966, 4.948, -16.079], [-1.9, 2.148, -16.043], [-0.044, 3.07, -15.382], [0.888, 5.766, -15.373], [-2.752, 4.074, -15.361], [3.637, 4.975, -15.354], [-1.993, 6.781, -15.32], [-0.002, 7.753, -15.094], [0.033, 7.625, -13.395], [2.373, 6.865, -13.137], [-2.138, 6.902, -12.907], [-2.23, 4.561, -11.476], [2.242, 4.642, -11.447], [-4.625, 4.62, -9.931], [-0.014, 4.682, -9.705], [0.014, 2.28, -8.227], [0.013, 7.024, -8.174], [-2.282, 2.317, -6.55], [2.315, 2.319, -6.548], [-2.32, 4.639, -4.92], [2.32, 4.639, -4.92], [4.639, 4.639, -3.28], [0.0, 4.639, -3.28], [0.0, 2.32, -1.64], [0.0, 6.959, -1.64], [2.32, 6.959, 0.0], [2.32, 2.32, 0.0], [-2.32, 4.639, 1.64], [2.32, 4.639, 1.64], [4.639, 4.639, 3.28], [0.0, 4.639, 3.28], [0.0, 2.32, 4.92], [0.0, 6.959, 4.92], [2.296, 7.05, 6.54], [2.306, 2.217, 6.591], [-1.91, 4.599, 8.212], [2.24, 4.678, 8.2], [-4.431, 4.741, 9.209], [-0.596, 6.942, 10.885], [1.59, 4.794, 10.953], [0.132, 2.114, 11.29], [2.316, 2.688, 13.228], [0.447, 6.456, 13.302], [3.225, 5.623, 13.318], [-0.534, 8.248, 14.007], [-1.344, 5.655, 14.039], [1.404, 4.696, 14.063], [-2.424, 2.627, 14.056], [0.462, 1.831, 14.114], [-1.877, 4.15, 15.518], [0.035, 0.415, 15.538], [0.857, 3.239, 15.548], [-0.959, 6.944, 15.6], [1.859, 5.984, 15.65], [0.924, 7.868, 16.394], [-2.8, 5.946, 16.389], [-0.025, 5.08, 16.401], [-0.935, 2.383, 16.39], [2.766, 4.127, 16.414], [-3.251, 4.6, 17.999], [2.282, 2.754, 18.003], [3.272, 5.534, 17.986], [-0.493, 3.704, 17.999], [0.449, 6.47, 18.046], [-0.465, 8.34, 18.806], [0.456, 1.841, 18.799], [1.378, 4.607, 18.816], [-2.325, 2.75, 18.806], [-1.409, 5.549, 18.809], [-1.875, 4.145, 20.409], [-0.938, 6.935, 20.441], [-0.005, 0.445, 20.418], [0.939, 3.212, 20.438], [1.815, 6.009, 20.444], [0.915, 7.878, 21.226], [-2.783, 6.006, 21.228], [2.787, 4.167, 21.229], [-0.938, 2.294, 21.228], [-0.022, 5.062, 21.228]]}, "structure_relaxed_in_r2scan": {"lattice_angstrom": [[4.639, 4.639, 0.0], [-4.639, 4.639, 0.0], [-0.877, -0.69, 41.411]], "species": ["W", "W", "W", "W", "W", "N", "N", "N", "N", "N", "W", "W", "W", "W", "N", "N", "N", "N", "N", "W", "N", "Cd", "Cd", "Te", "Te", "Cd", "Cd", "Te", "Te", "Cd", "Cd", "Te", "Te", "Cd", "Cd", "Te", "Te", "Cd", "Cd", "Te", "Te", "Cd", "Cd", "Te", "Te", "Cd", "Cd", "Te", "Te", "Cd", "Te", "Cd", "Te", "W", "W", "W", "N", "N", "N", "N", "N", "W", "W", "W", "W", "W", "N", "N", "N", "N", "N", "W", "W", "W", "W", "W", "N", "N", "N", "N", "N", "W", "W", "W", "W", "W", "N", "N", "N", "N", "N"], "cartesian_positions_angstrom": [[-0.503, 1.629, -18.53], [-2.395, 5.386, -18.504], [0.32, 4.42, -18.47], [3.106, 3.556, -18.535], [1.334, 7.188, -18.539], [-4.223, 4.558, -17.777], [-0.593, 6.188, -17.755], [1.309, 2.586, -17.756], [-1.512, 3.506, -17.752], [2.228, 5.342, -17.762], [0.812, 1.176, -16.108], [1.736, 4.003, -16.111], [-0.998, 4.918, -16.108], [-1.885, 2.115, -15.973], [-0.108, 3.068, -15.378], [0.821, 5.736, -15.423], [-2.815, 4.088, -15.404], [3.633, 4.898, -15.393], [-1.992, 6.774, -15.326], [0.062, 7.761, -15.028], [0.07, 7.63, -13.32], [2.397, 6.88, -13.093], [-2.116, 6.86, -12.974], [-2.241, 4.578, -11.433], [2.219, 4.596, -11.468], [-4.669, 4.617, -9.932], [-0.003, 4.683, -9.708], [0.005, 2.28, -8.221], [0.01, 7.019, -8.167], [-2.29, 2.32, -6.547], [2.308, 2.318, -6.551], [-2.32, 4.639, -4.92], [2.32, 4.639, -4.92], [4.639, 4.639, -3.28], [0.0, 4.639, -3.28], [0.0, 2.32, -1.64], [0.0, 6.959, -1.64], [2.32, 6.959, 0.0], [2.32, 2.32, 0.0], [-2.32, 4.639, 1.64], [2.32, 4.639, 1.64], [4.639, 4.639, 3.28], [0.0, 4.639, 3.28], [0.0, 2.32, 4.92], [0.0, 6.959, 4.92], [2.295, 7.033, 6.546], [2.307, 2.174, 6.592], [-1.922, 4.569, 8.225], [2.283, 4.661, 8.187], [-4.415, 4.752, 9.288], [-0.64, 6.885, 10.88], [1.709, 4.93, 10.954], [0.126, 2.213, 11.311], [2.324, 2.742, 13.181], [0.408, 6.494, 13.312], [3.216, 5.649, 13.309], [-0.524, 8.276, 14.008], [-1.398, 5.724, 14.051], [1.355, 4.722, 14.069], [-2.464, 2.606, 14.082], [0.441, 1.863, 14.107], [-1.926, 4.197, 15.528], [0.034, 0.448, 15.537], [0.8, 3.274, 15.554], [-0.998, 6.989, 15.615], [1.81, 5.998, 15.668], [0.863, 7.904, 16.415], [-2.824, 6.019, 16.413], [-0.072, 5.09, 16.372], [-0.986, 2.442, 16.382], [2.743, 4.172, 16.421], [-3.261, 4.638, 18.04], [2.215, 2.834, 18.018], [3.329, 5.558, 17.958], [-0.592, 3.768, 17.982], [0.368, 6.519, 18.038], [-0.488, 8.403, 18.841], [0.412, 1.883, 18.781], [1.269, 4.588, 18.809], [-2.363, 2.851, 18.818], [-1.446, 5.553, 18.803], [-1.896, 4.202, 20.416], [-0.838, 6.963, 20.564], [-0.069, 0.55, 20.43], [0.9, 3.255, 20.454], [1.685, 6.105, 20.603], [0.912, 8.063, 21.259], [-2.771, 6.089, 21.234], [2.747, 4.21, 21.232], [-0.986, 2.362, 21.254], [-0.068, 5.033, 21.277]]}}], "notes_on_the_results": {"notes": ["at electron barriers under 0.12 eV the Fermi level is inside r²SCAN's own conduction band, whose electrons may hold the barrier up", "the search could add or remove atoms at the chemical potentials given, as if from a reservoir, and the interface energy includes what that gained; had the two crystals been their only source, with pure elements left over, the same cells would give 0.62 J/m², or less if those elements reacted in turn", "the calculated gap is 0.2 to 0.4 eV narrower than the measured one"]}, "run_times": ["structure search with the learned potential PET-MAD, 2 runs (89 to 91 atoms): 558 to 777 s each on 16 vCPUs (AMD EPYC).", "r²SCAN relaxation in our DFT code, 2 runs (89 to 91 atoms): 200 to 404 s each on 16 vCPUs (AMD EPYC, Intel Xeon).", "r²SCAN single point in our DFT code (89 atoms): 229 s on 16 vCPUs (AMD EPYC).", "r²SCAN single point in our DFT code (91 atoms): 81 s on 16 vCPUs (AMD EPYC)."]}